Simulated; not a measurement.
{"formula": "YTiB4", "space_group": "P6/mmm", "property": "relaxed structure and formation energy", "method": {"name": "r²SCAN", "program": "dft", "known_error": "On alloys and other crystals with few anions or none in our tests, it missed measured formation enthalpies by 0.05 eV per atom and volumes by 1.5% on average. Its competing phases and elements may have used any of our builds. Put on one zero, their energies agreed within 0.13 meV per atom in nine of ten, but about one magnetic run in fifty ended in another state."}, "notes": ["A learned potential took the relaxation's first steps, and DFT finished it. No distortion of lower symmetry was looked for, except any that an order of spins or orbitals brings, so the crystal may be unstable against one.", "The hull is built from a list of measured and predicted phases of these elements, in the same method. Most of those were relaxed by a learned potential and then loosely by DFT, which in a few left the potential's cell as it was.", "In our tests the cohesive energies of 22 transition metals missed by 0.4 eV per atom on average, and a compound carries its elements' errors in proportion.", "The states at the Fermi level are averaged over about 0.1 eV.", "The formation energy is relative to hcp Y (ferromagnetic in r²SCAN, unlike the real metal; the moments lower that metal by about 40 meV per Y atom), ω-Ti (lower in r²SCAN than its usual form) and α-rhombohedral B.", "Our list of phases has no other structure of this formula, so none was compared."], "structure": {"cell": {"a": 3.132, "c": 7.179}, "sites": [["Y", "1a", 0, 0, 0], ["Ti", "1b", 0, 0, 0.5], ["B", "4h", "1/3", "2/3", 0.2804]], "relaxed_in": "r²SCAN", "before_relaxation": {"source": "a calculated one, made by putting other elements into a structure from the Materials Project or the Crystallography Open Database and relaxing it with the learned potential PET-OMat", "space_group": "P6/mmm", "cell": {"a": 3.138, "c": 7.165}, "sites": [["Y", "1a", 0, 0, 0], ["Ti", "1b", 0, 0, 0.5], ["B", "4h", "1/3", "2/3", 0.2799]]}}, "values": {"formation_energy_eV_per_atom": -0.844, "energy_above_hull_meV_per_atom": 28, "cohesive_energy_eV_per_atom": 6.44, "band_gap_eV": 0.0, "states_at_fermi_level_per_eV_per_atom": 0.24, "unenhanced_sommerfeld_coefficient_mJ_per_K2_per_mol_of_atoms": 0.57, "density_g_per_cm3": 4.9, "volume_Å3_per_atom": 10.16, "magnetic_order": "none", "dimensions_of_bonding": 3, "is_polar": false, "nearest_neighbours_Å": {"B–B": 1.81, "Ti–B": 2.4, "Y–B": 2.71}, "neighbours": {"Y": "12 B at 2.71 Å, 6 Y at 3.13 Å and 2 Ti at 3.59 Å", "Ti": "12 B at 2.40 Å, 6 Ti at 3.13 Å and 2 Y at 3.59 Å", "B": "3 B at 1.81 Å, 3 Ti at 2.40 Å and 3 Y at 2.71 Å"}, "lowest_mixture_of_other_formulas": [{"formula": "TiB2", "space_group": "P6/mmm", "share_of_atoms": 0.5, "formation_energy_eV_per_atom": -1.115, "structure_is_from": "the Materials Project"}, {"formula": "YB2", "space_group": "P6/mmm", "share_of_atoms": 0.5, "formation_energy_eV_per_atom": -0.629, "structure_is_from": "the Materials Project"}], "energy_above_that_mixture_meV_per_atom": 28}, "notes_on_the_results": {"notes": ["The relaxed crystal is itself among the listed phases, one from OQMD.", "No lower state came from starting with parallel or opposed spins."]}, "run_times": {"relaxation_and_ground_state": ["The learned potential PET-MAD, first guess at the structure, which DFT may not use (6 atoms): 9 s on 4 vCPUs (Intel Xeon).", "r²SCAN single point, 11 runs: from 2 s (6 atoms, 864 k-points, light settings) to 10 s (12 atoms, 360 k-points, spin-polarised, light settings) on 4 vCPUs, summing to 54 s.", "r²SCAN single point (12 atoms, 432 k-points, spin-polarised, light settings): 9 s on 16 vCPUs (AMD EPYC).", "r²SCAN relaxation (6 atoms, 864 k-points, 7 steps): 9 s on 4 vCPUs (Intel Xeon 6975P-C).", "r²SCAN single point with band energies (6 atoms, 1,014 k-points, bands at 260 k-points): 6 s on 4 vCPUs (Intel Xeon Platinum 8488C).", "Together these used 7.6 vCPU-minutes."]}}